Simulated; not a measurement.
{"series": "Hyperfine couplings: pairs of H in oxygen vacancies in amorphous In–Ga–Zn oxide (In:Ga:Zn = 1:1:4)", "what_changes": "the site", "about": "These values are gathered from the members' own records, and the series may have further members that aren't given here. A pair of members is compared in the methods that have both. The methods disagree on it if two put it in opposite orders, each by more than any stated margin, and it's otherwise too close to tell if one is within that margin. Signs are counted likewise. A percentage is null where the mean size is within the margin. Agreement between methods doesn't show that they're right.", "quantities": [{"quantity": "the standard deviation of the whole ESR pattern at charge +1 (with a neutral H atom or a hole on O), in mT", "methods_and_checks": ["Plane-wave PAW DFT in VASP 6.6.1, with the potentials In_d, Ga_d_GW, Zn, O and H, at 450 eV, in a periodic amorphous cell of about 72 metal atoms, made self-consistent at the one k-point (¼, ¼, ¼). Each run begins with a rough one in PBEsol, which in a charged cell gives a BRMIX warning, as it starts from neutral atoms. Every run is a single point at a structure that r²SCAN relaxed in our DFT code, in a cell that a learned potential had quenched. A defect's structure is a minimum from a search about one site. It needn't be the lowest there, nor its charge the stable one. The cell has one defect for about 100 O, and a uniform background cancels any charge. Its O are matched to the perfect film's by the least movement, which also names any vacant site, and a distance from the defect is from the nearest of that site and its H. r²SCAN and LAK are meta-GGAs, and HSE06 is a screened hybrid. A hyperfine coupling, as ESR or ENDOR sees it, is between the cell's one unpaired electron and a nucleus, with the atoms at rest, scalar relativity and no spin–orbit coupling. It has an isotropic (Fermi contact) part and a dipolar one, and its principal values include both. The core's polarisation is included for O, and left out for the metals. The nuclear g-factors are 5.586 for ¹H, −0.758 for ¹⁷O, 1.231 for ¹¹⁵In, 1.344 for ⁶⁹Ga and 0.350 for ⁶⁷Zn, from PySCF's table. An atom's spin is that within its own sphere, so the atoms' spins add up to less than one, and H's small sphere holds only about 37% of a neutral H atom's. The spread is the share of the atoms over which the spin lies, by the participation ratio of their spins' sizes. The pattern's standard deviation is that in field of all the ESR lines together, resolved splittings included, from the couplings of all the cell's In, Ga and H, taken as those isotopes, over all directions, at a g of 2 and in a much greater field. It isn't one line's width, and where one nucleus gives most of it, ESR may see separate lines. In, Ga and Zn count as bonded to O within 2.65, 2.35 and 2.5 Å, and to H within 2.45, 2.2 and 2.25, and H to O within 1.3. Such a form is almost never the stable one, and many sites have none. Of about 2,100, 99% lay over the mean of the two neighbouring charges in HSE06, and a neutral H atom by 1.7 to 3.2 eV. In eight small radicals in r²SCAN, each element's largest principal values were on average within 3% of those of PySCF with all electrons. In another, whose spin lies in a p orbital of O, r²SCAN's isotropic part there was 50% too large, and HSE06's 4%. At a Zn with spin in its d shell, the core's term that is left out can exceed the isotropic coupling. In six defects' cells in r²SCAN, four k-points moved the largest isotropic coupling by at most 3%, though in three the gap closed, so a larger cell, which wasn't tried, might not hold the electron so. LAK's and HSE06's values are at r²SCAN's structure, and would differ at their own. No second code has repeated a film. Against the largest principal values at ten nuclei, of interstitial Zn in ZnSe, H in CaF₂, muonium in MgO and the radicals ZnH, GaO and InO, HSE06's median miss was 5%, with eight within 30%, which passes our bars of 15% and three quarters. r²SCAN's was 5%, and LAK's 6%. But the only Ga and In among them, in GaO and InO, were 46 and 68% too small in HSE06, 30 and 44% in r²SCAN, and 10 and 12% in LAK. We found no measured coupling of a vacancy, or in a film."], "members": [{"member": "cell 4, site 130", "r²SCAN": 11.5, "LAK": 11.4, "HSE06": 13.1}, {"member": "cell 6, site 118", "note": "Its form relaxes to another structure in HSE06, and ionises.", "r²SCAN": 16.5, "LAK": 16.7, "HSE06": 18.3}], "agreement": {"margin": 1.0, "all methods": {"on_each_member's_sign": {"agree": 2, "disagree": 0}, "on_each_pair's_order": {"agree": 1, "disagree": 0}}, "LAK against r²SCAN": {"on_each_member's_sign": {"agree": 2, "disagree": 0}, "on_each_pair's_order": {"agree": 1, "disagree": 0}, "mean_difference": 0.05, "mean_absolute_difference_as_percent_of_the_mean_size": 1.1, "mean_absolute_difference_in_changes_between_members_as_percent_of_their_mean_size": 6.0}, "HSE06 against r²SCAN": {"on_each_member's_sign": {"agree": 2, "disagree": 0}, "on_each_pair's_order": {"agree": 1, "disagree": 0}, "mean_difference": 1.7, "mean_absolute_difference_as_percent_of_the_mean_size": 12.1, "mean_absolute_difference_in_changes_between_members_as_percent_of_their_mean_size": 4.0}}}, {"quantity": "¹H's isotropic coupling at an H that isn't a hydroxyl's at charge +1 (with a neutral H atom or a hole on O), in MHz", "methods_and_checks": ["Plane-wave PAW DFT in VASP 6.6.1, with the potentials In_d, Ga_d_GW, Zn, O and H, at 450 eV, in a periodic amorphous cell of about 72 metal atoms, made self-consistent at the one k-point (¼, ¼, ¼). Each run begins with a rough one in PBEsol, which in a charged cell gives a BRMIX warning, as it starts from neutral atoms. Every run is a single point at a structure that r²SCAN relaxed in our DFT code, in a cell that a learned potential had quenched. A defect's structure is a minimum from a search about one site. It needn't be the lowest there, nor its charge the stable one. The cell has one defect for about 100 O, and a uniform background cancels any charge. Its O are matched to the perfect film's by the least movement, which also names any vacant site, and a distance from the defect is from the nearest of that site and its H. r²SCAN and LAK are meta-GGAs, and HSE06 is a screened hybrid. A hyperfine coupling, as ESR or ENDOR sees it, is between the cell's one unpaired electron and a nucleus, with the atoms at rest, scalar relativity and no spin–orbit coupling. It has an isotropic (Fermi contact) part and a dipolar one, and its principal values include both. The core's polarisation is included for O, and left out for the metals. The nuclear g-factors are 5.586 for ¹H, −0.758 for ¹⁷O, 1.231 for ¹¹⁵In, 1.344 for ⁶⁹Ga and 0.350 for ⁶⁷Zn, from PySCF's table. An atom's spin is that within its own sphere, so the atoms' spins add up to less than one, and H's small sphere holds only about 37% of a neutral H atom's. The spread is the share of the atoms over which the spin lies, by the participation ratio of their spins' sizes. The pattern's standard deviation is that in field of all the ESR lines together, resolved splittings included, from the couplings of all the cell's In, Ga and H, taken as those isotopes, over all directions, at a g of 2 and in a much greater field. It isn't one line's width, and where one nucleus gives most of it, ESR may see separate lines. In, Ga and Zn count as bonded to O within 2.65, 2.35 and 2.5 Å, and to H within 2.45, 2.2 and 2.25, and H to O within 1.3. Such a form is almost never the stable one, and many sites have none. Of about 2,100, 99% lay over the mean of the two neighbouring charges in HSE06, and a neutral H atom by 1.7 to 3.2 eV. In eight small radicals in r²SCAN, each element's largest principal values were on average within 3% of those of PySCF with all electrons. In another, whose spin lies in a p orbital of O, r²SCAN's isotropic part there was 50% too large, and HSE06's 4%. At a Zn with spin in its d shell, the core's term that is left out can exceed the isotropic coupling. In six defects' cells in r²SCAN, four k-points moved the largest isotropic coupling by at most 3%, though in three the gap closed, so a larger cell, which wasn't tried, might not hold the electron so. LAK's and HSE06's values are at r²SCAN's structure, and would differ at their own. No second code has repeated a film. Against the largest principal values at ten nuclei, of interstitial Zn in ZnSe, H in CaF₂, muonium in MgO and the radicals ZnH, GaO and InO, HSE06's median miss was 5%, with eight within 30%, which passes our bars of 15% and three quarters. r²SCAN's was 5%, and LAK's 6%. But the only Ga and In among them, in GaO and InO, were 46 and 68% too small in HSE06, 30 and 44% in r²SCAN, and 10 and 12% in LAK. We found no measured coupling of a vacancy, or in a film."], "members": [{"member": "cell 4, site 130, H 155 (Zn3)", "r²SCAN": 275.0, "LAK": 264.0, "HSE06": 299.0}, {"member": "cell 4, site 130, H 156 (Zn2)", "r²SCAN": 550.0, "LAK": 543.0, "HSE06": 645.0}, {"member": "cell 6, site 118, H 155 (Zn2)", "note": "Its form relaxes to another structure in HSE06, and ionises.", "r²SCAN": 730.0, "LAK": 720.0, "HSE06": 826.0}, {"member": "cell 6, site 118, H 156 (InZn2)", "note": "Its form relaxes to another structure in HSE06, and ionises.", "r²SCAN": 70.0, "LAK": 66.0, "HSE06": 64.0}], "agreement": {"margin": 10.0, "all methods": {"on_each_member's_sign": {"agree": 4, "disagree": 0}, "on_each_pair's_order": {"agree": 6, "disagree": 0}}, "LAK against r²SCAN": {"on_each_member's_sign": {"agree": 4, "disagree": 0}, "on_each_pair's_order": {"agree": 6, "disagree": 0}, "mean_difference": -8.0, "mean_absolute_difference_as_percent_of_the_mean_size": 2.0, "mean_absolute_difference_in_changes_between_members_as_percent_of_their_mean_size": 1.1}, "HSE06 against r²SCAN": {"on_each_member's_sign": {"agree": 4, "disagree": 0}, "on_each_pair's_order": {"agree": 6, "disagree": 0}, "mean_difference": 52.2, "mean_absolute_difference_as_percent_of_the_mean_size": 13.6, "mean_absolute_difference_in_changes_between_members_as_percent_of_their_mean_size": 16.7}}}, {"quantity": "⁶⁷Zn's isotropic coupling at the metal with the most spin at charge +1 (with a neutral H atom or a hole on O), in MHz", "methods_and_checks": ["Plane-wave PAW DFT in VASP 6.6.1, with the potentials In_d, Ga_d_GW, Zn, O and H, at 450 eV, in a periodic amorphous cell of about 72 metal atoms, made self-consistent at the one k-point (¼, ¼, ¼). Each run begins with a rough one in PBEsol, which in a charged cell gives a BRMIX warning, as it starts from neutral atoms. Every run is a single point at a structure that r²SCAN relaxed in our DFT code, in a cell that a learned potential had quenched. A defect's structure is a minimum from a search about one site. It needn't be the lowest there, nor its charge the stable one. The cell has one defect for about 100 O, and a uniform background cancels any charge. Its O are matched to the perfect film's by the least movement, which also names any vacant site, and a distance from the defect is from the nearest of that site and its H. r²SCAN and LAK are meta-GGAs, and HSE06 is a screened hybrid. A hyperfine coupling, as ESR or ENDOR sees it, is between the cell's one unpaired electron and a nucleus, with the atoms at rest, scalar relativity and no spin–orbit coupling. It has an isotropic (Fermi contact) part and a dipolar one, and its principal values include both. The core's polarisation is included for O, and left out for the metals. The nuclear g-factors are 5.586 for ¹H, −0.758 for ¹⁷O, 1.231 for ¹¹⁵In, 1.344 for ⁶⁹Ga and 0.350 for ⁶⁷Zn, from PySCF's table. An atom's spin is that within its own sphere, so the atoms' spins add up to less than one, and H's small sphere holds only about 37% of a neutral H atom's. The spread is the share of the atoms over which the spin lies, by the participation ratio of their spins' sizes. The pattern's standard deviation is that in field of all the ESR lines together, resolved splittings included, from the couplings of all the cell's In, Ga and H, taken as those isotopes, over all directions, at a g of 2 and in a much greater field. It isn't one line's width, and where one nucleus gives most of it, ESR may see separate lines. In, Ga and Zn count as bonded to O within 2.65, 2.35 and 2.5 Å, and to H within 2.45, 2.2 and 2.25, and H to O within 1.3. Such a form is almost never the stable one, and many sites have none. Of about 2,100, 99% lay over the mean of the two neighbouring charges in HSE06, and a neutral H atom by 1.7 to 3.2 eV. In eight small radicals in r²SCAN, each element's largest principal values were on average within 3% of those of PySCF with all electrons. In another, whose spin lies in a p orbital of O, r²SCAN's isotropic part there was 50% too large, and HSE06's 4%. At a Zn with spin in its d shell, the core's term that is left out can exceed the isotropic coupling. In six defects' cells in r²SCAN, four k-points moved the largest isotropic coupling by at most 3%, though in three the gap closed, so a larger cell, which wasn't tried, might not hold the electron so. LAK's and HSE06's values are at r²SCAN's structure, and would differ at their own. No second code has repeated a film. Against the largest principal values at ten nuclei, of interstitial Zn in ZnSe, H in CaF₂, muonium in MgO and the radicals ZnH, GaO and InO, HSE06's median miss was 5%, with eight within 30%, which passes our bars of 15% and three quarters. r²SCAN's was 5%, and LAK's 6%. But the only Ga and In among them, in GaO and InO, were 46 and 68% too small in HSE06, 30 and 44% in r²SCAN, and 10 and 12% in LAK. We found no measured coupling of a vacancy, or in a film."], "members": [{"member": "cell 4, site 130, Zn 37 (3 O and 2 H)", "r²SCAN": -1.0, "LAK": 0.0, "HSE06": -5.0}, {"member": "cell 6, site 118, Zn 46 (3 O and 2 H)", "note": "Its form relaxes to another structure in HSE06, and ionises.", "r²SCAN": -32.0, "LAK": -31.0, "HSE06": -36.0}], "agreement": {"margin": 10.0, "all methods": {"on_each_member's_sign": {"agree": 1, "disagree": 0, "too_close_to_tell": 1}, "on_each_pair's_order": {"agree": 1, "disagree": 0}}, "LAK against r²SCAN": {"on_each_member's_sign": {"agree": 1, "disagree": 0, "too_close_to_tell": 1}, "on_each_pair's_order": {"agree": 1, "disagree": 0}, "mean_difference": 1.0, "mean_absolute_difference_as_percent_of_the_mean_size": 6.1, "mean_absolute_difference_in_changes_between_members_as_percent_of_their_mean_size": 0.0}, "HSE06 against r²SCAN": {"on_each_member's_sign": {"agree": 1, "disagree": 0, "too_close_to_tell": 1}, "on_each_pair's_order": {"agree": 1, "disagree": 0}, "mean_difference": -4.0, "mean_absolute_difference_as_percent_of_the_mean_size": 24.2, "mean_absolute_difference_in_changes_between_members_as_percent_of_their_mean_size": 0.0}}}]}